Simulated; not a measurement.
{"formula": "AuScTe2", "space_group": "Amm2", "property": "optical response and colour of a metal", "method": {"name": "r²SCAN+rVV10", "program": "dft", "known_error": "In our tests on 21 metals, its reflectance near 633 nm missed the measured one by 4 percentage points in the median, but by 19 to 28 in copper, TiN and AuAl₂, and in an earlier test by 38 in VN."}, "notes": ["The spectrum is that of independent particles, without local fields or spin–orbit coupling. The free electrons' damping isn't calculated, but taken as 0.1 eV. The transitions between bands are smeared by 0.1 eV, and their lifetimes, which would smooth peaks and dips, are left out.", "A reflectance is a flat surface's at normal incidence, and the colour is that of its mirror reflection in daylight. They and ε are means over polarisations. The film is free-standing and has that mean ε, and the sunlight is AM1.5G. The sphere is far smaller than the wavelength, and a value for a range is a mean over photon energy. The dip is the lowest clear local minimum from 390 to 750 nm, and its place is only rough.", "r²SCAN+rVV10 puts the filled d bands of Au too high, so any transitions from them begin too low, in a true metal by some tenths of an eV.", "The lowest plasmon is taken as the first energy at which ε₁ rises through zero with an ε₂ under 2, or under 5 if that zero is sharp. The strongest peak of energy loss can lie far higher. Over 8 eV ε₁ often grazes zero, so the plasmon can be many eV wide, and another zero could have counted. Its energy hasn't been tested against measurement."], "structure": {"cell": {"a": 3.979, "b": 3.917, "c": 12.857}, "sites": [["Au", "2a", 0, 0, 0], ["Sc", "2b", 0.5, 0, 0.1814], ["Te", "2a", 0, 0, 0.77], ["Te", "2b", 0.5, 0, 0.5055]], "relaxed_in": "r²SCAN+rVV10", "starting_structure": "a calculated one from the Alexandria database"}, "values": {"unscreened_plasma_energy_of_free_electrons_eV": 4.89, "least_unscreened_plasma_energy_over_polarisations_eV": 0.39, "polarisation_of_plasmon_and_onset": "along b", "lowest_plasmon_eV": 16.08, "interband_onset_eV": null, "reflectance_percent": {"450 nm": 45, "550 nm": 45, "633 nm": 44, "650 nm": 44}, "permittivity_at_633_nm": {"ε1": 7.0, "ε2": 14}, "dip_in_reflectance": {"wavelength_nm": 400, "reflectance_percent": 42}, "interband_ε2": {"0.5 eV": 5.5, "0.75 eV": 2.5, "1 eV": 3.6, "1.25 eV": 7.1, "1.5 eV": 14, "2 eV": 14, "3 eV": 12, "5 eV": 6.9}, "colour_CIELAB": {"L*": 73, "a*": -1, "b*": 0, "C*": 1}, "sunlight_absorbed_by_an_opaque_piece_percent": 49, "daylight_through_a_10_nm_film_percent": 30, "width_of_hyperbolic_range_eV": 0.86, "absorption_of_a_small_sphere_in_water_um2_per_um3": {"400 to 700 nm": 15, "700 to 1350 nm": 6.9}, "mean_interband_ε2_from_800_to_2500_nm": 5.8}, "ground_state": {"method": "r²SCAN+rVV10", "program": "dft", "energy_above_hull_meV_per_atom": 82, "magnetic_order": "none"}, "notes_on_the_results": {"notes": ["The free electrons' plasma energy is 4.89 eV (5.8 along a, 6.1 along b and 0.4 along c). The plasmon is given for light polarised along b, where the crystal conducts best. That polarisation's ε₁ first rises through zero at 1.76 eV, but with an ε₂ of 11 that is too damped to count as a plasmon. The lowest zero that is sharp, or has little loss, is the plasmon at 16.08 eV.", "Up to 8 eV, the mean ε₂ of the transitions between bands has local peaks of 7.0 at 0.4 eV and 15 at 2.2 eV. For light polarised along b, the ε₂ of the transitions between bands is already over 1 at 0.3 eV, the lowest energy that is looked at, so no onset is given. A clear window, in which it stays under 1 just above the plasmon, is looked for only where the plasmon lies under 5 eV.", "At 633 nm, depending on the polarisation, it reflects 43% along a, 41% along b and 48% along c, a contrast of 7 points.", "The absorption of a small sphere of it in water has no strong, clear peak between 0.5 and 5 eV, but rises to 74 μm² per μm³ by 5 eV. The sphere's plasmon needs ε₁ near −3.5 and a small ε₂.", "From 0.3 eV, the lowest energy that is looked at, to 1.16 eV the crystal is hyperbolic: ε₁ is negative for one polarisation and positive for another, and in both larger in size than ε₂. The loss matters least at 0.64 eV, where ε is −63 + 14i along a, −77 + 20i along b and 17 + 0.56i along c. Its upper end is set by the negative ε₁, and just beyond it ε is −9.3 + 9.4i along b."]}, "run_times": {"this_property": ["r²SCAN+rVV10 single point with independent-particle optics (4 atoms, 576 k-points, 66 bands, k·p interpolation between the k-points): 76 s on 4 vCPUs (AMD EPYC)."]}}